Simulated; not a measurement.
{"formula": "Cu2RuO5", "space_group": "P4mm", "property": "magnetic ordering temperature, exchange couplings and magnons", "method": {"name": "r²SCAN linear response, with a classical Monte Carlo", "program": "The DFT code and UppASD 6.0.2", "known_error": "On insulators it came within a fifth of the measured ordering temperature for 10 of 16 in our first test, but within a quarter for only 3 of 11 in a second, where it gave 0.5 to 5 times the measured one."}, "notes": ["These values belong to the calculated collinear order, which may well not be the real one, and another order would have others.", "The spins are turned slightly, with all the electrons free to relax, and the energy is mapped on E = −Σ J e·e over pairs of unit vectors, so a positive J favours parallel spins.", "The response is on a k-mesh of 216 points, with 92 empty bands and a smearing of 0.05 eV.", "The model leaves out anisotropy, which can hold a collinear order against a small gain.", "The Curie–Weiss temperature is much rougher than an ordering temperature, and can have the wrong sign where couplings compete.", "A coupling's neighbours are the number of such pairs that an atom of its first site has, on average.", "With the same couplings, quantum spins S would have mean-field and Curie–Weiss temperatures (S + 1)/S times as large as these classical ones.", "On Cu, r²SCAN's magnons are probably too high, as Sr₂CuO₂Cl₂'s are by over half.", "The remaining notes are on the crystal's structure and ground state.", "r²SCAN binds monovalent Cu in oxides too weakly against divalent Cu and the metal, by about 0.1 eV for each Cu atom in our test against measurement. So it makes Cu₂O unstable against CuO and Cu, though the real one is stable.", "Without a U, the gap in r²SCAN+rVV10 of a compound with moments on an open d shell can be several times too narrow.", "r²SCAN+rVV10 can choose the wrong magnetic order, or give one to a crystal that really has none."], "caution": "Some of these results are doubtful; see the notes after them.", "structure": {"cell": {"a": 5.375, "c": 4.867}, "sites": [["Cu", "2c", 0.5, 0, 0], ["Ru", "1a", 0, 0, 0.1896], ["O", "1a", 0, 0, 0.5296], ["O", "4d", 0.2285, 0.2285, 0.0364]], "relaxed_in": "r²SCAN+rVV10", "starting_structure": "a calculated one from the Alexandria database"}, "values": {"neel_temperature_K": 200, "mean_field_temperature_K": 410, "curie_weiss_temperature_K": -318, "model_keeps_the_order": false, "magnon_bandwidth_meV": null, "mean_spins_with_what_they_induce_μB": {"Cu": 0.67}, "chief_couplings": [{"pair": "Cu–Cu", "distance_Å": 3.8, "neighbours": 4, "spins": "opposed", "J_meV": -21.7}, {"pair": "Cu–Cu", "distance_Å": 4.87, "neighbours": 2, "spins": "parallel", "J_meV": -0.01}, {"pair": "Cu–Cu", "distance_Å": 5.37, "neighbours": 2, "spins": "parallel", "J_meV": 9.1}, {"pair": "Cu–Cu", "distance_Å": 5.37, "neighbours": 2, "spins": "parallel", "J_meV": 0.7}, {"pair": "Cu–Cu", "distance_Å": 7.6, "neighbours": 4, "spins": "parallel", "J_meV": -2.5}, {"pair": "Cu–Cu", "distance_Å": 8.5, "neighbours": 8, "spins": "opposed", "J_meV": -1.0}, {"pair": "Cu–Cu", "distance_Å": 10.75, "neighbours": 4, "spins": "parallel", "J_meV": 1.1}]}, "ground_state": {"method": "r²SCAN+rVV10", "program": "dft", "energy_above_hull_meV_per_atom": 179, "magnetic_order": "antiferromagnetic"}, "notes_on_the_results": {"notes": ["In this calculation it is an insulator.", "All of one atom's couplings add up to: Cu +106 meV. In such a sum each counts as positive where it favours this order. The model fades them out between 7 and 14 Å, and each sum is of the faded ones, though the chief couplings are given whole. In the model, parallel spins lie 94 meV per spin above this order, with the structure held.", "Cooled in UppASD, the model ends in a spiral or canted state, 0.06 meV per spin below this order. That gain is 0.1% of the cooled state's energy. In that state the Cu–Cu pairs at 4.87 Å that are parallel in this order have a mean cosine of −0.77, and the Cu–Cu pairs at 6.17 Å that are opposed in this order have a mean cosine of +0.77.", "In a classical Monte Carlo (UppASD) the cooled state orders at 200 K, against 410 K in mean field. That state isn't the collinear order that was calculated, but is nearly level with it and has no net moment either, so its temperatures are taken for the crystal's. In one direction its order has next to no stiffness, since its layers or chains are hardly coupled or since couplings cancel, and a lone layer or chain of such spins never quite orders. So the Monte Carlo's figure is only an estimate: the temperature at which the order spreads across the finite sample that was simulated, or across one of its layers. Whether and where the real crystal orders would depend on its anisotropy and on quantum fluctuations, which are left out.", "The remaining notes are on the crystal's structure and ground state.", "The crystal's relaxation began in space group Cm with 8 atoms in the primitive cell, and ended within 0.03 Å of the higher symmetry of space group P4mm."]}, "run_times": {"this_property": ["r²SCAN single point (8 atoms, 108 k-points, spin-polarised, light settings): 20 s on 4 vCPUs (AMD EPYC).", "r²SCAN single point with exchange couplings (8 atoms, 216 k-points, spin-polarised): 6.3 min on 16 vCPUs (AMD EPYC).", "UppASD, classical Heisenberg Monte Carlo temperature scan with the model's ground state and spin waves (2 spins and 160 couplings per cell, supercells of some thousands of spins): 78 s on 16 vCPUs (AMD EPYC).", "Together these used 2.1 vCPU-hours."]}}